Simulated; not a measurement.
{"step": "Cu(cyclo[CCHCHCHCH])* → Cu* + cyclo[CCHCHCHCH]*", "face": "θ-CuAl₂(101)", "about": "Part of a network of reactions for the thermal atomic layer deposition of CuAl2 on itself. The slab was cut from the crystal at rev-vdW-DF2's lattice (a = 6.044, c = 4.870 Å), and is 6.3 Å thick, with its lowest 42% of atoms held and Al and Cu outermost. In rev-vdW-DF2 its surface energy is 20% above that of the lowest face that was tried, (001), at chemical potentials midway between those of the film's equilibria with its two neighbouring solids. In rev-vdW-DF2's tests of this slab with Cl, CO and an adatom, a finer k-mesh than the energies' moved an energy of adsorption by up to 0.03 eV (2.5%), a wider cell (where the site was the same) by 0.01 eV (1.1%), and more held layers by 0.11 eV (10.4%), where the percentages are of those energies' mean size. By rev-vdW-DF2's static energies this ending would take up more Al even at the film's Al-poor limit, so a lone fragment here binds to a face that would probably be partly covered. The film is taken to be this form of the crystal, though it may grow in another, or be amorphous.", "method": "Plane-wave PAW DFT in our DFT code. rev-vdW-DF2 made the structures and vibrations, from starts that learned potentials proposed, and r²SCAN+rVV10, optB88-vdW and RPBE are single points on those structures. optB88-vdW is close kin to rev-vdW-DF2, so their agreement shows little, and RPBE has no dispersion, so it binds large fragments too weakly. A star marks what is adsorbed. Each fragment is alone in its cell on a clean face, where a film that grows is crowded and rough. Energies are electronic, with no zero-point energy unless they say so. The slab is Al48Cu24, with its lowest 30 atoms held, in a cell of 1.41 nm² by 22.5 Å, with a dipole correction. Its k-mesh is 2×2 shifted for structures and 3×3 shifted for energies, which are extrapolated from a Gaussian smearing of 0.2 eV. Each energy had a search for lower electronic states. rev-vdW-DF2's also tested for a magnet, and the other methods have spin only where it found one. Wavenumbers are with the slab held still, so by the reduced mass the stretch of a bond to one of its atoms is too low, by up to about half where that atom is much the lighter. Reactants and products are each at their lowest found, and apart, from runs that aren't among those timed here. Atoms count as bonded within 1.22 times the sum of their covalent radii plus 0.1 Å, and hollows of different stacking aren't told apart.", "search": "The learned potential PET-MAD began 32 scans, and refined the lowest, which it also tried at 24 other places. Another learned potential climbed from 32 copies of the lowest tops. DFT tried 3 of the lowest paths, and a lower one may exist. Moves between sites and conformers are taken to be faster than the step. One calculator jumped between all these structures, which is the likely cause of any warning on its trajectory's energy.", "known_errors": ["Against 15 barriers of small molecules on Ru, Rh, Ir and NiAl, derived from measurements (three are those of functionals that match molecular beams, one of them RPBE), the mean absolute error was 0.41 eV (46% of the mean size) in rev-vdW-DF2, 0.50 (55%) in r²SCAN+rVV10, 0.35 (39%) in optB88-vdW and 0.16 (18%) in RPBE. On average rev-vdW-DF2 put the 7 from the gas 0.56 eV (77%) too low, the 5 splittings on the surface 0.29 eV (31%) too low and the 3 recombinations 0.28 eV (22%) too high. In rev-vdW-DF2, 29 differences between them of over 0.2 eV (0.87 on average) were 58% off, and 86% had the right sign. So rev-vdW-DF2 missed our pass mark (0.2 eV and 25%, with differences under 50% off and 85% right in sign). RPBE met it. Trends between faces are barely tested. No measured case had a halogen, a precursor or a large ligand, or was on Mo or a silicide.", "In all 26 whole reactions that were checked against tabulated enthalpies (of metal halides, carbonyls and RuO₄), all four methods put the way from the gaseous precursor to the film too far uphill, by a mean 1.6 to 1.9 eV a molecule (47% to 57% of the mean size). Their spread doesn't show this error, and how it's shared among the steps is unknown.", "A random 162 steps were searched again on PET-MAD alone, about three times as hard and from another seed. In rev-vdW-DF2 its top was over 0.1 eV lower (about 14% of a typical barrier) in 24, and that much higher in 11. Only 10 of the lower ones were converged saddles that lead to the products, and those were at most 0.5 eV lower.", "As a test of the program alone, VASP made r²SCAN+rVV10 single points on the same structures for 1099 steps of smaller fragments without spin. Its barriers differed from our DFT code's by a mean 0.004 eV (0.6% of their mean size), and by at most 0.03."], "outcome": "The top is a saddle that was converged on DFT's forces, with a negative curvature along its mode. DFT relaxations from its two sides gave the structures before and after it. Those could stop at 0.05 eV/Å, so either may be a shelf and no true minimum.", "reaction_energy_eV": {"rev-vdW-DF2": -0.14, "r²SCAN+rVV10": -0.09, "optB88-vdW": -0.19, "RPBE": -0.09, "range": "0.10 eV, 78% of their mean size (0.10 eV without RPBE)", "signs": "agree"}, "in_rev-vdW-DF2": {"apart": {"Cu(cyclo[CCHCHCHCH])*": "Cu to 5 Al and 1 Cu; C to 1 Al and 1 Cu; C to 1 Al", "Cu*": "Cu to 5 Al and 1 Cu", "cyclo[CCHCHCHCH]*": "C to 1 Al and 1 Cu; C to 1 Al"}, "along_the_path": {"before": {"eV_against_the_top_on_the_structures_mesh": -0.39, "parting_Cu1–C9_Å": 2.12, "bonded": "Cu to 5 Al and 1 Cu; C to 1 Al; C to 1 Cu"}, "top": {"eV_against_the_top_on_the_structures_mesh": 0.0, "parting_Cu1–C9_Å": 2.81, "bonded": "Cu to 5 Al and 1 Cu; C to 1 Al and 1 Cu; C to 1 Cu"}, "after": {"eV_against_the_top_on_the_structures_mesh": -0.44, "parting_Cu1–C9_Å": 4.03, "bonded": "Cu to 5 Al and 2 Cu; C to 1 Al and 1 Cu; C to 1 Al"}}, "at_the_top": {"bonds_to_the_slab_Å": {"Cu1–Al(s)": [2.34, 2.55, 2.55, 2.62, 2.68], "Cu1–Cu(s)": [2.53], "C2–Al(s)": [1.97], "C2–Cu(s)": [2.24], "C3–Cu(s)": [2.23]}, "own_bonds_Å": {"C2–C3": 1.44, "C3–C5": 1.44, "C5–C7": 1.4, "C2–C9": 1.44, "C7–C9": 1.42}, "bader_charge_e": -2.08, "bader_charges_e": {"Cu1": -0.98, "C2": -0.78, "C3": -0.15, "C5": -0.08, "C7": -0.05, "C9": -0.13}, "work_function_eV": {"clean": 4.6, "with_it": 4.65}, "d_band_centre_of_the_bonded_atoms_when_clean_eV": -3.3, "largest_move_of_a_slab_atom_Å": 0.25, "wavenumbers_cm-1": "55i 66 85 103 121 149 172 198 281 568 584 655 717 781 809 830 853 994 1025 1043 1116 1130 1256 1280 1362 1421 2995 3067 3114 3131", "structure_Å": "Cu1 0.00 0.00 0.21; C2 -1.24 -2.51 1.53; C3 -1.26 -3.91 1.88; H4 -2.12 -4.57 1.74; C5 -0.17 -4.18 2.78; H6 0.01 -5.12 3.29; C7 0.53 -2.99 2.98; H8 1.40 -2.85 3.63; C9 -0.10 -1.97 2.22; H10 0.14 -0.90 2.31; Al(s) 0.42 0.39 -2.05; Al(s) -1.67 1.78 -0.53; Al(s) 1.41 -2.06 -0.60; Cu(s) 2.47 0.26 -0.27; Al(s) 1.05 2.32 0.05; Al(s) -2.19 -1.53 0.12; Cu(s) -0.60 -3.72 -0.25"}}, "run_times": ["a search for a fragment's poses with the learned potential PET-MAD (82 atoms): 631 s on 16 vCPUs (Intel Xeon).", "a search for a step's saddles with the learned potential PET-MAD (82 atoms): 1,639 s on 16 vCPUs (AMD EPYC).", "rev-vdW-DF2 search for a saddle and its ends in our DFT code, with the learned potential PET-MAD choosing the steps, 2 runs (82 atoms): 658 to 5,251 s each on 16 vCPUs (Intel Xeon).", "rev-vdW-DF2 relaxation of a slab in our DFT code (72 atoms): 53 s on 16 vCPUs (Intel Xeon).", "rev-vdW-DF2 single point on a slab in our DFT code, with a search for lower electronic states, 3 runs (72 to 82 atoms): 18 to 464 s each on 16 vCPUs (AMD EPYC, Intel Xeon).", "r²SCAN+rVV10 single point on a slab in our DFT code, with a search for lower electronic states, 2 runs (72 to 82 atoms): 152 to 315 s each on 16 vCPUs (Intel Xeon).", "optB88-vdW single point on a slab in our DFT code, with a search for lower electronic states, 2 runs (72 to 82 atoms): 28 to 56 s each on 16 vCPUs (AMD EPYC, Intel Xeon).", "RPBE single point on a slab in our DFT code, with a search for lower electronic states, 2 runs (72 to 82 atoms): 21 to 29 s each on 16 vCPUs (AMD EPYC).", "searches for saddles and their ends with a learned potential, and not DFT (82 atoms): 33 s on one shared H100.", "rev-vdW-DF2 force constants of an adsorbate by finite differences in our DFT code, 2 runs (82 atoms): 679 to 683 s each on 16 vCPUs (AMD EPYC, Intel Xeon)."]}